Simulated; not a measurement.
{"formula": "MgB9N", "space_group": "R-3m", "property": "point defect", "of": {"defect": "N vacancy"}, "method": {"name": "HSE06 supercell at one k-point, with the atoms held where r²SCAN left them after a search in PBEsol, and corrected for its size", "program": "VASP 6.6.1, with our DFT code for the band gap and the permittivities, our DFT code for the step to the valence-band top, and pydefect 0.10.1 for the correction", "known_error": "Seven anion vacancies' levels were 0.5 eV from measured ones on average. Any check of this hybrid's levels against measurement, here or in the notes, used r²SCAN's step from the supercell's highest filled level to the valence-band top. None was repeated with the hybrid's own step, which is used here. That step is calculated in our DFT code, and is taken to be the same in VASP."}, "notes": ["Charges from +3 to −1 were calculated, in a supercell of 88 atoms whose images lie 9.2 Å apart. There, at one mean-value k-point, away from Γ, VASP relaxed 14 defect structures with PBEsol, and then, with r²SCAN, the best at each charge that the defect held. A relaxation stops, often at its first step in the second functional, once it is predicted to gain under 4 meV more in the first or 8 meV in the second, and that gain is counted. One that runs out of steps may have up to 50 meV left. The size correction (after Kumagai and Oba) uses a static permittivity of 9.3 to 17.5 by axis.", "The remaining notes are on the crystal's structure and ground state.", "The gap in r²SCAN is typically 20 to 30% too narrow, by our tests."], "structure": {"cell": {"a": 5.478, "c": 19.987}, "sites": [["Mg", "6c", 0, 0, 0.1959], ["B", "18h", 0.1059, 0.8941, 0.5362], ["B", "18h", 0.1078, 0.8922, 0.0676], ["B", "18h", 0.1562, 0.8438, 0.6827], ["N", "6c", 0, 0, 0.3004]], "relaxed_in": "r²SCAN", "starting_structure": "a measured one from the Crystallography Open Database"}, "values": {"host_band_gap_eV": 2.37, "stable_charges": [1, 0], "further_charges_may_be_stable": true, "transition_levels": [{"charges": "+1/0", "above_valence_band_eV": 1.93, "below_conduction_band_eV": 0.44}]}, "ground_state": {"method": "r²SCAN", "program": "our DFT code", "energy_above_hull_meV_per_atom": 0, "magnetic_order": "none"}, "notes_on_the_results": {"notes": ["VASP then ran HSE06 on three of the defect's structures and on the perfect cell, with the atoms held. Those are the states that were stable in r²SCAN or might become so, and the hybrid hasn't tested any other charge. The valence-band top is the perfect cell's highest level, moved by HSE06's own step from its k-point to the true top, and the gap of 2.4 eV is HSE06's by our DFT code. The step from the perfect cell's highest filled level to the valence-band top is 0.56 eV, by two HSE06 runs in our DFT code on r²SCAN's structures: the perfect supercell at its one k-point, and the crystal's own cell on a k-mesh. Having only one k-point shifts that level, usually downwards through the exact exchange, and counting the step from it cancels that error.", "As the Fermi level rises through the gap, the defect's charge goes from +1 to 0. (+1/0) lies 1.93 eV above the valence-band top and 0.44 eV below the conduction-band bottom. No negative state was found to be stable in the gap (but no starting structure put a second electron into the first one's distortion).", "Counting from the valence-band top, the study from r²SCAN's energies, in the same gap, has (+1/0) at 1.75 eV. That study's energy at a charge of 0 isn't plain r²SCAN's, whose self-interaction tends to spread a carrier. The trapped electron's energy is taken from its orbital, as calculated in the same structure without that carrier. Not all of that study's levels are settled.", "At a charge of +1, its 3 nearest B (at first 1.52 Å away) move about 0.05 Å inwards. At a charge of 0, with one unpaired electron and 53% of the atoms' spin on one B, its 3 nearest B (at first 1.52 Å away) move by under 0.05 Å on average.", "With self-interaction taken out, the study in r²SCAN traps an electron 0.61 eV from the conduction-band bottom, at a charge of 0. Methods can differ by half an eV or more on such a carrier, even on one structure."]}, "run_times": {"this_property": ["Our DFT code, r²SCAN single point (22 atoms, 108 k-points): 7 s on 4 vCPUs (Intel Xeon 6975P-C).", "Our DFT code, HSE06 single point with band energies (22 atoms, 108 k-points, bands at 3 k-points): 1.8 min on 16 vCPUs (Intel Xeon).", "Our DFT code, r²SCAN single point with band energies (22 atoms, 128 k-points, bands at 4 k-points): 5 s on 4 vCPUs (Intel Xeon 6975P-C).", "Our DFT code, r²SCAN DFPT Γ-point phonons, permittivity and Born charges with their ground state (22 atoms, 108 k-points, 108-point k-mesh for the density and further k-points of its own for the field's response): 21 s on 16 vCPUs (AMD EPYC).", "pydefect, finite-size charge corrections, 32 runs: 2 to 7 s each on 4 vCPUs, summing to 1.9 min.", "Our DFT code, HSE06 single point of the perfect supercell for the step to the valence-band top (88 atoms, 1 k-point): 27 s on 16 vCPUs (Intel Xeon).", "Our DFT code, HSE06 single point with band edges for the step to the valence-band top (22 atoms, 144 k-points): 37 s on 16 vCPUs (Intel Xeon).", "Its runs, timed or not, include those on the perfect crystal, and the semilocal search for the defect's structures."]}}